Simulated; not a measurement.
{"formula": "RhPd2Sn4", "space_group": "R-3m", "property": "Mössbauer parameters", "of": {"nucleus": "119Sn"}, "method": {"name": "r²SCAN", "program": "dft", "known_error": "In our tests its isomer shifts missed 27 measured ones by 0.12 mm/s on average, and its splittings were typically a quarter off, and too large for tin(II)."}, "notes": ["The parameters are for atoms at rest. Velocities are for the γ ray of 23.87 keV. The splitting has the sign of eQVzz, for the excited level's tabulated quadrupole moment Q of −132 mb (Stone, IAEA, INDC(NDS)-0833, 2021). A site's number counts its element's sites in the structure's order.", "The isomer shift is against CaSnO₃ or SnO₂, from the density at the nucleus by a straight line that is fitted to the measured shifts of 27 sites. How well it ranks similar crystals hasn't been tested.", "Spin–orbit coupling is left out, which can move the gradients at and beside Sn. In our tests it moved some heavy elements' by next to nothing, and Bi's in Bi₂Se₃ by over half."], "structure": {"cell": {"a": 4.205, "c": 28.601}, "sites": [["Rh", "3a", 0, 0, 0], ["Pd", "6c", 0, 0, 0.0965], ["Sn", "6c", 0, 0, 0.1988], ["Sn", "6c", 0, 0, 0.3764]], "relaxed_in": "r²SCAN", "starting_structure": "a calculated one from the Alexandria database"}, "values": {"sites": {"Sn1": {"isomer_shift_mm_per_s": 2.12, "quadrupole_splitting_mm_per_s": -0.38, "Vzz_1e21_V_per_m2": 4.59, "asymmetry": 0, "Vzz_axis": "along c (towards a neighbouring Pd)"}, "Sn2": {"isomer_shift_mm_per_s": 1.94, "quadrupole_splitting_mm_per_s": -1.15, "Vzz_1e21_V_per_m2": 13.9, "asymmetry": 0, "Vzz_axis": "along c"}}, "mean_isomer_shift_mm_per_s": 2.03}, "ground_state": {"method": "r²SCAN", "program": "dft", "energy_above_hull_meV_per_atom": 61, "magnetic_order": "none"}, "notes_on_the_results": {"notes": ["By Löwdin's projections, Sn1's valence shell holds 1.47 s and 2.51 p electrons, of which the p orbital along the axis of Vzz holds 0.83 electrons, and the two across it 0.84 each on average; Sn2's valence shell holds 1.47 s and 2.49 p electrons, of which the p orbital along the axis of Vzz holds 0.74 electrons, and the two across it 0.88 each on average. These counts move charge from anions to cations, so they compare only between sites with like neighbours, and to about 0.03 electron. In our tests an imbalance of under 0.2 electron followed the gradient poorly. In a few test crystals an s electron was worth about +3.6 mm/s of shift, and a p electron −0.4."]}, "run_times": {"this_property": ["r²SCAN single point with electric field gradients (7 atoms, 3,267 k-points): 12 s on 16 vCPUs (AMD EPYC).", "r²SCAN single point with electric field gradients (7 atoms, 1,350 k-points): 23 s on 4 vCPUs (AMD EPYC).", "r²SCAN single point (7 atoms, 722 k-points): 20 s on 4 vCPUs (AMD EPYC).", "Together these used 6.1 vCPU-minutes."]}}